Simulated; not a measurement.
{"formula": "Cs3Tl2Br5Cl2", "space_group": "I4/mmm", "property": "orbital make-up of the electronic states", "method": {"name": "r²SCAN+rVV10, with Löwdin's projections of the states", "program": "our DFT code", "known_error": "In our tests on 61 crystals, our DFT code and VASP agreed within 0.05 eV on a centre and 1 point on a share nine times in ten, but another choice of orbitals often changes a share by 10 to 60% of itself, and typically moves a centre by 0.1 eV, or by 0.3 for an early metal's d and 0.7 for a metal's p."}, "notes": ["Our DFT code projects the states on free atoms' orbitals, made orthogonal by Löwdin's method, and our own script averages over energy, so counts and shares are approximate.", "A shell's centre is the mean energy of the middle 80% of its filled states, over all its element's atoms, and its marks are the means around their 10% and 90% points. Its count includes its share of the bonds, so a formally empty shell has one too.", "Energies are from the Fermi level, and states are counted down to −17 eV. A shell may have gaps between its marks, so its centre is a mean and needn't be a level. Weight in a distant band can pull a mark far out, and the centre too.", "Densities of states are of both spins, and are converged to about 5%, except beside narrow peaks and in dips. Those at the Fermi level are averaged over about 0.1 eV, so beside a steep edge they take in its tail.", "The empty d shell of Cs isn't projected on, though those of Ca, Sr and Ba are. So the other atoms' figures take in part of that weight, and can read up to about a fifth higher than they would beside one of those three.", "The rest of the states lies in shells that aren't named, such as most elements' outer s, or in no orbital, as between the atoms. Most metals' empty p shells aren't projected on, so their neighbours' counts and shares take in part of that weight.", "These states are calculated without spin–orbit coupling, which would split Br 4p, Cs 5p and Tl 6p."], "caution": "The crystal's structure or ground state is in some doubt; see the notes after the results.", "values": {"filled_shells": {"Cs 5p": {"electrons_per_atom": 6.0, "centre_eV": -8.24, "lower_mark_eV": -8.3, "upper_mark_eV": -8.2}, "Tl 6s": {"electrons_per_atom": 1.5, "centre_eV": -5.3, "lower_mark_eV": -8.9, "upper_mark_eV": -0.5}, "Tl 6p": {"electrons_per_atom": 1.3, "centre_eV": null, "lower_mark_eV": null, "upper_mark_eV": -2.6}, "Br 4p": {"electrons_per_atom": 5.4, "centre_eV": -2.75, "lower_mark_eV": -4.7, "upper_mark_eV": -1.9}, "Cl 3p": {"electrons_per_atom": 5.6, "centre_eV": -2.52, "lower_mark_eV": -3.5, "upper_mark_eV": -2.1}}, "states_at_the_fermi_level_per_eV_per_atom": 0.17, "mean_states_per_eV_per_atom_in_ranges_from_the_fermi_level": {"−1.5 to 0 eV": 0.097, "−0.3 to 0 eV": 0.16, "0 to 0.3 eV": 0.18, "0 to 1.5 eV": 0.11}, "shares_at_the_fermi_level_percent": {"Br 4p": 42, "Tl 6s": 38, "Cl 3p": 10, "Tl 6p": 5, "the rest": 5}, "states_at_the_fermi_level_per_eV_per_atom_of_its_element": {"Tl 6s": 0.39, "Tl 6p": 0.055, "Br 4p": 0.17, "Cl 3p": 0.1}}, "structure": {"cell": {"a": 5.671, "c": 28.854}, "sites": [["Cs", "2a", 0, 0, 0], ["Cs", "4e", 0, 0, 0.1843], ["Tl", "4e", 0, 0, 0.397], ["Br", "2b", 0, 0, 0.5], ["Br", "8g", 0, 0.5, 0.0987], ["Cl", "4e", 0, 0, 0.3009]], "relaxed_in": "r²SCAN+rVV10", "starting_structure": "a calculated one from the Alexandria database"}, "ground_state": {"method": "r²SCAN+rVV10", "program": "our DFT code", "energy_above_hull_meV_per_atom": 50, "magnetic_order": "none"}, "notes_on_the_results": {"notes": ["Part of Tl 6p lies far down, among the s bands, which pull its lower mark down to −15.4 eV, and can pull its centre too, which comes out at −6.86 eV, so neither is given as a value.", "Within 1.5 eV of the Fermi level the density of states, per eV and atom and averaged over about 0.1 eV, is highest (0.19) at +0.05 eV. It stays above half of that from −0.72 to +0.83 eV. Within 1.5 eV of the Fermi level it is lowest (0.021) at the upper end of that range.", "The remaining notes are on the crystal's structure and ground state.", "In our runs, under 1% of the halogen-rich crystals that began from a measured structure were metals without moments. So the real crystal may distort, split its valences or take moments, and have a gap, though HSE06 seldom opened one in such a metal's own structure."]}, "run_times": {"this_property": ["Our DFT code, r²SCAN+rVV10 single point with density of states (12 atoms, 7×7×7 k-mesh, 12×12×12 k-mesh for the density of states): 63 s on 16 vCPUs (Intel Xeon)."]}}